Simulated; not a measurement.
{"formula": "V2PtC", "space_group": "R-3m", "property": "optical response and colour of a metal", "method": {"name": "r²SCAN", "program": "dft", "known_error": "In our tests on 21 metals, its reflectance near 633 nm missed the measured one by 4 percentage points in the median, but by 19 to 28 in copper, TiN and AuAl₂, and in an earlier test by 38 in VN."}, "notes": ["The spectrum is that of independent particles, without local fields or spin–orbit coupling. The free electrons' damping isn't calculated, but taken as 0.1 eV. The transitions between bands are smeared by 0.1 eV, and their lifetimes, which would smooth peaks and dips, are left out.", "A reflectance is a flat surface's at normal incidence, and the colour is that of its mirror reflection in daylight. They and ε are means over polarisations. The film is free-standing and has that mean ε, and the sunlight is AM1.5G. The sphere is far smaller than the wavelength, and a value for a range is a mean over photon energy. The dip is the lowest clear local minimum from 390 to 750 nm, and its place is only rough.", "The lowest plasmon is taken as the first energy at which ε₁ rises through zero with an ε₂ under 2, or under 5 if that zero is sharp. The strongest peak of energy loss can lie far higher. Over 8 eV ε₁ often grazes zero, so the plasmon can be many eV wide, and another zero could have counted. Its energy hasn't been tested against measurement."], "structure": {"cell": {"a": 2.874, "c": 19.692}, "sites": [["V", "6c", 0, 0, 0.2227], ["Pt", "3a", 0, 0, 0], ["C", "3b", 0, 0, 0.5]], "relaxed_in": "r²SCAN", "starting_structure": "a calculated one from the Alexandria database"}, "values": {"unscreened_plasma_energy_of_free_electrons_eV": 5.51, "least_unscreened_plasma_energy_over_polarisations_eV": 3.23, "polarisation_of_plasmon_and_onset": "across c", "lowest_plasmon_eV": 11.54, "interband_onset_eV": null, "reflectance_percent": {"450 nm": 53, "550 nm": 58, "633 nm": 65, "650 nm": 64}, "permittivity_at_633_nm": {"ε1": -7.8, "ε2": 30}, "dip_in_reflectance": {"wavelength_nm": 450, "reflectance_percent": 53}, "interband_ε2": {"0.5 eV": 63, "0.75 eV": 45, "1 eV": 43, "1.25 eV": 37, "1.5 eV": 29, "2 eV": 28, "3 eV": 18, "5 eV": 12}, "plasmonic_quality_−ε1/ε2_at_633_nm": 0.26, "colour_CIELAB": {"L*": 82, "a*": 5, "b*": 4, "C*": 6}, "sunlight_absorbed_by_an_opaque_piece_percent": 36, "daylight_through_a_10_nm_film_percent": 20, "width_of_hyperbolic_range_eV": 0.0, "absorption_of_a_small_sphere_in_water_um2_per_um3": {"400 to 700 nm": 12, "700 to 1350 nm": 4.1}, "mean_interband_ε2_from_800_to_2500_nm": 42}, "ground_state": {"method": "r²SCAN", "program": "dft", "energy_above_hull_meV_per_atom": 32, "magnetic_order": "none"}, "notes_on_the_results": {"notes": ["The free electrons' plasma energy is 5.51 eV (6.4 across c and 3.2 along c). The plasmon is given for light polarised across c, where the crystal conducts best. That polarisation's ε₁ first rises through zero at 1.62 eV, but with an ε₂ of 23 that is too damped to count as a plasmon. The lowest zero that is sharp, or has little loss, is the plasmon at 11.54 eV.", "Up to 8 eV, the mean ε₂ of the transitions between bands has a local peak of 15 at 5.3 eV. For light polarised across c, the ε₂ of the transitions between bands is already over 1 at 0.3 eV, the lowest energy that is looked at, so no onset is given. A clear window, in which it stays under 1 just above the plasmon, is looked for only where the plasmon lies under 5 eV.", "At 633 nm, depending on the polarisation, it reflects 64% across c and 67% along c, a contrast of 3 points.", "Between 0.5 and 5 eV, a small sphere of it in water absorbs with its most prominent peak at 4.88 eV, where its cross-section for each volume is 47 μm² per μm³ and ε is −2.6 + 9.0i for the polarisation that absorbs most. The sphere's plasmon needs ε₁ near −3.5 and a small ε₂.", "From 2.37 eV to 3.76 eV, ε₁ is negative for one polarisation and positive for another, and that is the widest of several such stretches. But to count as hyperbolic it has to be larger in size than ε₂ in both, and no such range is 0.05 eV wide. Within that stretch it comes nearest at 2.87 eV, where ε is −6.3 + 21i across c and 5.0 + 17i along c."]}, "run_times": {"this_property": ["r²SCAN single point with independent-particle optics (4 atoms, 1,350 k-points, 57 bands, k·p interpolation between the k-points): 39 s on 4 vCPUs (AMD EPYC)."]}}